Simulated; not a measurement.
{"material": "amorphous Si₇₈K₂₂ oxide", "family": "silicate glasses and oxynitrides", "design": {"base": "Si", "second": "K", "second_percent": 22, "third": null, "third_percent": 0, "fourth": null, "fourth_percent": 0, "nitrogen": 0}, "nominal_atomic_percent": {"K": 8.24, "O": 62.55, "Si": 29.21}, "method": "One cell of this glass, which learned potentials quenched from the melt and DFT then relaxed. One cell's values scatter about the glass's. Springs kept the hot anions from pairing. So fast a quench leaves more disorder than a real glass has, and the composition may really crystallise or unmix. VASP then calculated the cells in r²SCAN+rVV10 at one k-point, without spin. A cell counts as relaxed if no force is over 0.15 eV/Å. A learned potential proposes how the ions follow a strain or a field, and directions in which it slides are pinned. That can leave one cell's modulus a fifth too high. The moduli are Voigt's averages, an upper bound. Neighbours are counted within 1.32 times the cation's usual distance to its three nearest anions, and their means are over the cations. The mean bond length averages each kind of bond's median. The formation energy is from the elements' crystals and molecules, whose runs had their own cutoff and k-meshes, with no correction. The electrons' responses are plain r²SCAN's. The spectrum is of independent electrons on a finer mesh, with the empty bands raised by HSE06's shift. Tauc's line is fitted where α is 30,000 to 200,000 per cm, and no gap is given where it ends well below the cells' lowest transitions. The index is at 633 nm, from ε∞ in a finite field, with that spectrum's dispersion.", "check_against_measurements": {"summary": "Against measurements on dense films and bulk glasses of oxides and oxynitrides, this method's mean error, and its root-mean-square error in a change, were: density 1% low and 5% (45 cases); Young's modulus 18% low and 21% (29 cases); index 1% high and 3% (34 cases); dielectric constant κ 3% low and 37% (76 cases); Tauc gap 13% low and 23% (31 cases, and 1 with no value). Over amorphous materials of all sorts, they were 1% high and 2% for 50 bond lengths, and 1% high and 13% for 53 coordination numbers. No formation energy or thermal conductivity was compared.", "properties": {"density": {"bar": "met", "least_change_taken_as_resolved": "12%"}, "Young's modulus": {"bar": "missed, with an error in a change of 21% (23% among films), against a bar of 11% and 64% for predicting no change", "least_change_taken_as_resolved": "26%"}, "refractive index": {"bar": "missed, with an error in a change of 4.1% among films, against a bar of 3.5% and 19% for predicting no change", "least_change_taken_as_resolved": "7%"}, "dielectric constant κ": {"bar": "missed, with an error in a change of 37% (45% among films), against a bar of 15% and 90% for predicting no change", "least_change_taken_as_resolved": "45%"}, "Tauc gap": {"bar": "missed, with an error in a change of 23%, against a bar of 9% and 39% for predicting no change", "least_change_taken_as_resolved": "26%"}, "mean bond length": {"bar": "missed, with an error in a change of 2.7% among films, against a bar of 2% and 22% for predicting no change", "least_change_taken_as_resolved": "4%"}, "mean coordination number": {"bar": "missed, with an error in a change of 13% (15% among films), against a bar of 10% and 69% for predicting no change", "least_change_taken_as_resolved": "17%"}}}, "atoms_in_the_cell": {"K": 8, "O": 62, "Si": 29}, "density_g_per_cm3": 2.323, "youngs_modulus_gpa": 48.806, "mean_coordination": 4.703, "mean_bond_length_angstrom": 2.068, "formation_energy_ev_per_atom": -2.895, "bulk_modulus_gpa": 26.519, "shear_modulus_gpa": 20.451, "failures": [], "structure_from_the_learned_potential": {"cubic_cell_side_angstrom": 11.489, "positions_angstrom": {"K": [[7.787, 7.649, 5.982], [11.219, 0.251, 2.878], [8.072, 7.835, 10.141], [4.536, 8.664, 7.721], [1.122, 9.83, 10.281], [8.773, 0.323, 6.744], [6.16, 4.609, 9.244], [0.761, 5.155, 5.555]], "O": [[7.463, 6.178, 1.421], [3.736, 4.486, 4.642], [0.228, 2.659, 1.551], [6.469, 1.006, 5.295], [9.435, 5.028, 5.999], [3.023, 7.206, 11.287], [4.478, 10.863, 5.016], [9.371, 2.213, 2.167], [1.913, 1.659, 11.298], [1.875, 11.266, 4.91], [4.19, 10.422, 0.913], [3.282, 0.359, 2.813], [5.419, 7.135, 9.773], [9.102, 9.182, 3.686], [4.186, 0.583, 10.305], [2.984, 9.264, 2.952], [2.281, 4.722, 0.135], [2.794, 2.452, 9.017], [6.67, 9.988, 6.286], [10.969, 0.695, 5.612], [10.632, 8.105, 9.477], [1.72, 0.894, 7.219], [4.206, 2.979, 11.127], [2.574, 3.458, 6.713], [7.256, 0.816, 1.185], [7.834, 9.753, 1.389], [7.897, 3.057, 5.474], [8.678, 2.174, 11.071], [1.622, 6.956, 3.207], [9.674, 4.646, 1.55], [3.903, 3.897, 2.086], [5.839, 3.257, 3.801], [6.822, 10.559, 3.692], [7.289, 3.566, 1.382], [10.253, 3.455, 4.07], [4.847, 5.385, 0.101], [9.991, 1.297, 9.016], [10.763, 5.824, 7.993], [0.588, 6.625, 0.823], [6.827, 8.005, 3.16], [6.192, 10.485, 10.872], [0.559, 10.087, 6.857], [8.664, 11.058, 10.745], [5.289, 3.149, 6.315], [3.519, 1.841, 4.917], [9.383, 3.73, 8.416], [1.486, 10.621, 1.197], [10.5, 7.02, 3.018], [0.348, 2.993, 7.878], [1.935, 8.394, 5.305], [3.803, 9.55, 9.868], [10.772, 8.11, 5.505], [0.338, 4.743, 2.775], [8.03, 6.015, 8.043], [0.996, 7.601, 7.562], [0.314, 9.223, 3.435], [8.12, 4.915, 3.639], [5.36, 7.692, 0.976], [10.929, 0.745, 11.388], [1.106, 6.239, 9.764], [5.39, 5.848, 3.049], [11.303, 3.102, 10.396]], "Si": [[10.495, 8.384, 3.896], [0.675, 8.575, 6.334], [0.804, 0.061, 6.121], [6.104, 10.892, 5.137], [7.632, 9.401, 2.959], [1.847, 2.402, 7.735], [4.746, 4.395, 3.35], [2.889, 10.549, 1.858], [3.308, 0.317, 4.407], [0.391, 2.081, 0.067], [3.774, 3.224, 5.671], [7.402, 10.921, 0.326], [6.375, 2.594, 5.191], [0.366, 6.285, 2.389], [0.032, 7.021, 8.802], [9.551, 0.9, 10.544], [1.74, 6.218, 11.235], [8.139, 2.192, 1.138], [9.31, 5.206, 7.659], [8.953, 4.086, 4.779], [4.653, 6.99, 11.127], [6.181, 6.931, 2.121], [8.136, 4.834, 1.997], [10.623, 2.84, 8.932], [4.524, 10.54, 10.82], [1.796, 8.509, 3.677], [10.613, 3.553, 2.414], [3.79, 4.259, 0.518], [3.269, 1.859, 10.446]]}}, "structure_relaxed_by_dft": {"cubic_cell_side_angstrom": 11.485, "positions_angstrom": {"K": [[7.705, 7.537, 5.882], [11.244, 0.277, 2.904], [8.076, 7.857, 10.084], [4.549, 8.679, 7.731], [1.114, 9.836, 10.313], [8.792, 0.209, 6.804], [6.228, 4.574, 9.312], [0.738, 5.142, 5.564]], "O": [[7.472, 6.191, 1.411], [3.753, 4.493, 4.642], [0.238, 2.656, 1.564], [6.474, 0.997, 5.328], [9.439, 5.035, 5.995], [3.006, 7.171, 11.296], [4.479, 10.856, 5.024], [9.366, 2.206, 2.159], [1.896, 1.656, 11.269], [1.873, 11.274, 4.927], [4.227, 10.462, 0.937], [3.282, 0.376, 2.829], [5.417, 7.103, 9.753], [9.095, 9.18, 3.662], [4.127, 0.533, 10.255], [3.002, 9.271, 2.951], [2.277, 4.682, 0.111], [2.812, 2.476, 9.012], [6.682, 9.949, 6.269], [10.959, 0.721, 5.63], [10.652, 8.132, 9.465], [1.713, 0.91, 7.239], [4.216, 2.935, 11.143], [2.569, 3.474, 6.706], [7.228, 0.825, 1.173], [7.812, 9.754, 1.374], [7.897, 3.065, 5.48], [8.656, 2.187, 11.065], [1.635, 6.962, 3.175], [9.681, 4.643, 1.546], [3.899, 3.885, 2.085], [5.844, 3.239, 3.803], [6.817, 10.573, 3.682], [7.283, 3.578, 1.39], [10.246, 3.44, 4.07], [4.837, 5.373, 0.097], [9.991, 1.313, 9.017], [10.747, 5.837, 7.993], [0.571, 6.584, 0.809], [6.808, 8.013, 3.147], [6.186, 10.503, 10.833], [0.562, 10.092, 6.857], [8.656, 11.066, 10.74], [5.296, 3.157, 6.325], [3.525, 1.845, 4.934], [9.368, 3.747, 8.417], [1.507, 10.64, 1.202], [10.504, 7.018, 3.01], [0.352, 3.022, 7.897], [1.935, 8.402, 5.291], [3.801, 9.459, 9.944], [10.768, 8.129, 5.492], [0.344, 4.736, 2.793], [8.006, 6.029, 8.021], [0.997, 7.589, 7.539], [0.321, 9.226, 3.415], [8.13, 4.933, 3.641], [5.34, 7.687, 0.963], [10.913, 0.757, 11.393], [1.103, 6.221, 9.745], [5.402, 5.834, 3.032], [11.275, 3.123, 10.413]], "Si": [[10.493, 8.389, 3.879], [0.676, 8.581, 6.323], [0.8, 0.078, 6.135], [6.107, 10.882, 5.139], [7.621, 9.408, 2.948], [1.848, 2.426, 7.739], [4.754, 4.382, 3.344], [2.911, 10.563, 1.87], [3.31, 0.323, 4.423], [0.384, 2.091, 0.073], [3.781, 3.233, 5.677], [7.387, 10.927, 0.313], [6.381, 2.585, 5.204], [0.37, 6.274, 2.385], [0.039, 7.027, 8.79], [9.54, 0.916, 10.542], [1.728, 6.182, 11.219], [8.122, 2.196, 1.142], [9.296, 5.221, 7.651], [8.953, 4.086, 4.78], [4.636, 6.982, 11.108], [6.178, 6.931, 2.102], [8.144, 4.846, 1.996], [10.611, 2.862, 8.938], [4.519, 10.517, 10.828], [1.805, 8.512, 3.66], [10.613, 3.549, 2.419], [3.79, 4.234, 0.512], [3.262, 1.844, 10.433]]}}, "run_times": ["melt and quench on the learned potential PET-MAD-S 1.6 (with VASP's single points, to correct its pressure), 6 runs (99 atoms): 6,465 to 7,270 s each on 4 vCPUs (AMD EPYC).", "r²SCAN+rVV10 relaxation in VASP, 6 runs (99 atoms): 261 to 1,475 s each on 16 vCPUs (AMD EPYC, Intel Xeon).", "r²SCAN response to a field in VASP, 4 runs (99 atoms): 767 to 1,570 s each on 16 vCPUs (AMD EPYC, Intel Xeon).", "r²SCAN+rVV10 force constants in VASP, 4 runs (99 atoms): 610 to 938 s each on 16 vCPUs (AMD EPYC, Intel Xeon).", "r²SCAN+rVV10 elastic constants in VASP, 6 runs (99 atoms): 670 to 1,034 s each on 16 vCPUs (AMD EPYC, Intel Xeon).", "HSE06 levels in VASP, 4 runs (99 atoms): 135 to 214 s each on 16 vCPUs (AMD EPYC, Intel Xeon).", "r²SCAN optical spectrum in VASP, 4 runs (99 atoms): 458 to 959 s each on 16 vCPUs (AMD EPYC, Intel Xeon).", "r²SCAN response to a field in VASP (again, by damped steps, as the Born charges had missed their sum rule) (99 atoms): 2,000 s on 16 vCPUs (Intel Xeon)."]}